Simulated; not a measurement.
{"formula": "CuMg3Sn2S8", "space_group": "Imm2", "property": "relaxed structure and formation energy", "method": {"name": "r²SCAN", "program": "dft", "known_error": "On compounds other than oxides and halides in our tests, it missed measured formation enthalpies by 0.06 eV per atom and volumes by 1.6% on average. Its competing phases and elements may have used any of our builds. Put on one zero, their energies agreed within 0.13 meV per atom in nine of ten, but about one magnetic run in fifty ended in another state."}, "notes": ["A learned potential took the relaxation's first steps, and DFT finished it. No distortion of lower symmetry was looked for, except any that an order of spins or orbitals brings, so the crystal may be unstable against one.", "The values with spin–orbit coupling rest on a further run, with no atom moved and the spins started along c. All the others leave it out.", "The hull is built from a list of measured and predicted phases of these elements, in the same method. Most of those were relaxed by a learned potential and then loosely by DFT, which in a few left the potential's cell as it was.", "In our tests the cohesive energies of 22 transition metals missed by 0.4 eV per atom on average, and a compound carries its elements' errors in proportion.", "The states at the Fermi level are averaged over about 0.1 eV.", "A label such as Mg1 counts that element's sites, in the structure's order.", "The formation energy is relative to fcc Cu, hcp Mg, grey Sn and orthorhombic S₈.", "Our list of phases has no other structure of this formula, so none was compared.", "The relaxed crystal is itself among the listed phases, one from the Materials Project.", "r²SCAN can give a metal moments that are too large, or that the real one lacks, and can choose the wrong order."], "values": {"formation_energy_eV_per_atom": -0.915, "energy_above_hull_meV_per_atom": 64, "cohesive_energy_eV_per_atom": 3.71, "band_gap_eV": 0.0, "states_at_fermi_level_per_eV_per_atom": 0.36, "unenhanced_sommerfeld_coefficient_mJ_per_K2_per_mol_of_atoms": 0.84, "density_g_per_cm3": 3.6, "volume_Å3_per_atom": 20.78, "magnetic_order": "ferromagnetic", "kind_of_order_is_decided_in_this_method": true, "net_moment_μB_per_formula_unit": 0.99, "formation_energy_with_spin_orbit_eV_per_atom": -0.913, "band_gap_with_spin_orbit_eV": 0.0, "states_at_fermi_level_with_spin_orbit_per_eV_per_atom": 0.36, "dimensions_of_bonding": 3, "is_polar": true, "nearest_neighbours_Å": {"Cu–S": 2.31, "Mg–S": 2.39, "Sn–S": 2.5}, "neighbours": {"Cu": "4 S (2 at 2.31 and 2 at 2.38 Å) [CuS₄ tetrahedron, angles 103 to 115°]", "Mg1": "4 S (2 at 2.39 and 2 at 2.46 Å) [MgS₄ tetrahedron, angles 102 to 117°]", "Mg2": "6 S at 2.53 to 2.61 Å [MgS₆ octahedron, angles 86 to 93°]", "Sn": "6 S at 2.50 to 2.62 Å [SnS₆ octahedron, angles 86 to 93°]", "S1": "2 Mg at 2.46 and 2.57 Å and 2 Sn at 2.59 Å", "S2": "1 Cu at 2.38 Å, 1 Mg at 2.61 Å and 2 Sn at 2.62 Å", "S3": "3 Mg (1 at 2.39 and 2 at 2.53 Å) and 1 Sn at 2.50 Å", "S4": "1 Cu at 2.31 Å, 1 Sn at 2.53 Å and 2 Mg at 2.59 Å"}, "shortest_distances_of_other_pairs_Å": {"Mg–Mg": 3.68, "Mg–Sn": 3.71, "Sn–Sn": 3.76}, "lowest_mixture_of_other_formulas": [{"formula": "Cu2MgSn3S8", "space_group": "R-3m", "share_of_atoms": 0.5, "formation_energy_eV_per_atom": -0.656, "structure_is_by_analogy": true}, {"formula": "MgS", "space_group": "Fm-3m", "share_of_atoms": 0.357, "formation_energy_eV_per_atom": -1.677, "structure_is_from": "the Materials Project"}, {"formula": "SnS2", "space_group": "P-3m1", "share_of_atoms": 0.107, "formation_energy_eV_per_atom": -0.492, "structure_is_from": "the Materials Project"}, {"formula": "S", "share_of_atoms": 0.036}], "energy_above_that_mixture_meV_per_atom": 64}, "structure": {"cell": {"a": 7.375, "b": 7.531, "c": 10.474}, "sites": [["Cu", "2a", 0, 0, 0], ["Mg", "2b", 0, 0.5, 0.2823], ["Mg", "4c", 0.2503, 0, 0.3897], ["Sn", "4d", 0, 0.2502, 0.6402], ["S", "4c", 0.24, 0, 0.6346], ["S", "4c", 0.2524, 0, 0.1409], ["S", "4d", 0, 0.23, 0.4017], ["S", "4d", 0, 0.2585, 0.8821]], "relaxed_in": "r²SCAN", "before_relaxation": {"source": "a calculated one from the Materials Project", "space_group": "Imm2", "cell": {"a": 7.428, "b": 7.603, "c": 10.51}, "sites": [["Cu", "2a", 0, 0, 0], ["Mg", "2b", 0, 0.5, 0.2787], ["Mg", "4c", 0.2497, 0, 0.388], ["Sn", "4d", 0, 0.2509, 0.639], ["S", "4c", 0.2393, 0, 0.6317], ["S", "4c", 0.2515, 0, 0.1406], ["S", "4d", 0, 0.2306, 0.3991], ["S", "4d", 0, 0.2587, 0.8819]]}}, "notes_on_the_results": {"notes": ["Through its 4 S, Cu shares corners with 6 Mg and 6 Sn. Through its 4 S, Mg1 shares corners with 6 Mg (Mg–S–Mg 124 to 127°) and 6 Sn. Through its 6 S, Mg2 shares edges with 2 Mg and 4 Sn, and corners with 3 Cu and 3 Mg (Mg–S–Mg 124 to 127°). Through its 6 S, Sn shares edges with 4 Mg and 2 Sn, and corners with 3 Cu and 3 Mg.", "Its Fermi level lies about 0.3 eV below a gap of about 0.6 eV, with 1 hole between them for every 14 atoms."]}, "run_times": {"relaxation_and_ground_state": ["The learned potential PET-MAD, first guess at the structure, which DFT may not use (14 atoms): 9 s on 4 vCPUs (Intel Xeon).", "r²SCAN single point, 4 runs (14 atoms): from 11 s (3×3×3 k-mesh, spin-polarised) to 1.7 min (384 k-points, spin-polarised) on 4 vCPUs, summing to 3.5 min.", "r²SCAN single point, 10 runs (spin-polarised): from 16 s (14 atoms, 180 k-points, light settings) to 4.1 min (56 atoms, 96 k-points) on 16 vCPUs (AMD EPYC), summing to 9.8 min.", "r²SCAN relaxation (14 atoms, 5×5×5 k-mesh, spin-polarised, 5 steps): 90 s on 4 vCPUs (Intel Xeon 6975P-C).", "r²SCAN relaxation (28 atoms, 64 k-points, spin-polarised, 6 steps): 55 s on 16 vCPUs (AMD EPYC).", "r²SCAN single point with band energies (14 atoms, 384 k-points, bands at 153 k-points, spin-polarised): 5 s on one H100 GPU.", "r²SCAN single point with band energies (14 atoms, 384 k-points, bands at 11 k-points, spin-polarised): 2.5 min on 4 vCPUs (Intel Xeon Platinum 8488C).", "r²SCAN single point with density of states (14 atoms, 4×4×4 k-mesh, 8×8×8 k-mesh for the density of states, spin-polarised): 47 s on 4 vCPUs (Intel Xeon 6975P-C).", "r²SCAN+SOC single point with density of states (14 atoms, 4×4×4 k-mesh, 8×8×8 k-mesh for the density of states): 14 min on 4 vCPUs (Intel Xeon Platinum 8488C).", "Together these used 4.4 vCPU-hours and 5 s of an H100."]}}